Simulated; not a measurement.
{"formula": "Li5UO6", "space_group": "C2/m", "property": "band gap", "method": {"name": "HSE06, without phonons or spin–orbit coupling", "program": "dft", "known_error": "In our tests HSE06 and r²SCAN disagreed on which magnets are half-metals, as on Co₂MnSi and Co₂FeSi, and we have no test of one spin's gap against measurement."}, "notes": ["HSE06 exaggerates a metal's splitting of the spins, and can make a half-metal of one that really has no such gap, or no moments.", "The calculation keeps the crystal's symmetry, so it could miss a gap that needs orbitals or charges to order, or atoms to pair.", "The remaining notes are on the crystal's structure and ground state.", "Without a U, r²SCAN can turn an insulating oxide or halide with moments into a metal.", "r²SCAN can give a metal moments that are too large, or that the real one lacks, and can choose the wrong order."], "caution": "The crystal's structure or ground state is in some doubt; see the notes after the results.", "structure": {"cell": {"a": 5.205, "b": 9.078, "c": 5.137, "beta": 108.88}, "sites": [["Li", "2a", 0, 0, 0], ["Li", "4g", 0, 0.3123, 0], ["Li", "4h", 0, 0.1668, 0.5], ["U", "2d", 0, 0.5, 0.5], ["O", "4i", 0.2562, 0, 0.7346], ["O", "8j", 0.2425, 0.3394, 0.7444]], "relaxed_in": "r²SCAN", "starting_structure": "a calculated one from the Alexandria database"}, "values": {"band_gap_eV": 0.0, "gap_of_one_spin_eV": 3.96, "sizes_of_the_largest_moments_within_atomic_spheres_μB": {"O": 0.22}}, "ground_state": {"method": "r²SCAN", "program": "dft", "energy_above_hull_meV_per_atom": 70, "band_gap_eV": 0.0, "band_gap_with_spin_orbit_eV": 0.0, "magnetic_order": "ferromagnetic", "kind_of_order_is_decided_in_this_method": false}, "notes_on_the_results": {"notes": ["It is a half-metal in HSE06: the majority spin has a gap of 3.96 eV, with the Fermi level about 0.2 eV above the gap's lower edge.", "In r²SCAN it isn't a half-metal.", "The remaining notes are on the crystal's structure and ground state.", "The magnetic order is undecided, since the lowest states are too close to rank with confidence.", "The ground state's Fermi level lies about 0.4 eV below a gap of about 2.0 eV, with 1 hole between them for every 12 atoms.", "Spin–orbit coupling takes the ground state's density of states at the Fermi level from 0.42 to 0.55 per eV per atom.", "Spin–orbit coupling takes the ground state's largest spin moment from 0.15 to 0.06 μB."]}, "run_times": {"this_property": ["HSE06 single point with band energies (12 atoms, 135 k-points, bands at 18 k-points, spin-polarised): 12 min on 16 vCPUs (Intel Xeon).", "PBEsol+U single point, 2 runs (12 atoms, 3×3×3 k-mesh, spin-polarised): 8 s each on 4 vCPUs (Intel Xeon).", "HSE06 single point (12 atoms, 135 k-points, spin-polarised): 4.6 min on 16 vCPUs (Intel Xeon).", "Together these used 4.6 vCPU-hours."]}}